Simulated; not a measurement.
{"formula": "Ba5SrGa4", "space_group": "C2/m", "property": "Bader charges", "method": {"name": "r²SCAN, with Bader's analysis of the density", "program": "our DFT code", "known_error": "In our tests on over 100 crystals, our DFT code's and VASP's mean charges of an element differed by 0.01 e in the median, and by about 0.3 e at most, in perchlorates, where our DFT code's match a calculation with all the electrons."}, "notes": ["Sites are numbered by element in the order of the structure's list, and are given only where an element's atoms differ by 0.05 e or more.", "A Bader charge is not an oxidation state: in a salt it's usually smaller, and in an alloy it also counts how the atoms share the space.", "Our own script averages the atoms' charges, and gives any maximum of the density on a bond between two like atoms of a non-metal or metalloid to those atoms.", "Electrons between the atoms, as in an electride, count as an atom's unless the density has a maximum there."], "caution": "The crystal's structure or ground state is in some doubt; see the notes after the results.", "structure": {"cell": {"a": 22.797, "b": 4.435, "c": 8.93, "beta": 106.81}, "sites": [["Ba", "2a", 0, 0, 0], ["Ba", "4i", 0.314, 0, 0.9011], ["Ba", "4i", 0.34, 0, 0.4459], ["Sr", "2c", 0, 0, 0.5], ["Ga", "4i", 0.125, 0, 0.8113], ["Ga", "4i", 0.4388, 0, 0.2202]], "relaxed_in": "r²SCAN", "starting_structure": "a calculated one from the Alexandria database"}, "values": {"mean_charges_e": {"Ba": 0.8, "Sr": 1.25, "Ga": -1.25}, "charges_of_unlike_sites_e": {"Ba1": 1.15, "Ba2": 0.84, "Ba3": 0.59, "Ga1": -1.28, "Ga2": -1.22}, "mean_basin_volumes_Å3": {"Ba": 46.7, "Sr": 25.8, "Ga": 41.0}, "electrons_outside_the_atoms_per_formula_unit": 0.26}, "ground_state": {"method": "r²SCAN", "program": "our DFT code", "energy_above_hull_meV_per_atom": 67, "magnetic_order": "ferromagnetic", "kind_of_order_is_decided_in_this_method": false}, "notes_on_the_results": {"notes": ["The density has maxima away from the nuclei, whose 0.26 electrons per formula unit belong to no atom.", "The basins leave out 2% of the cell, where the density is under 0.001 electrons per bohr³ or belongs to no atom.", "The remaining notes are on the crystal's structure and ground state.", "The magnetic order is undecided, since a rougher run with opposed spins, which are slight within the atomic spheres, ended near or below parallel spins and wasn't followed up. DFT often gives a metal weak moments that the real one lacks, so this one's may not be real."]}, "run_times": {"this_property": ["Our DFT code, r²SCAN single point with Bader charges (10 atoms, 225 k-points, spin-polarised): 7.1 min on 16 vCPUs (AMD EPYC)."]}}